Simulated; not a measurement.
{"material": "KNbO₃/SrHf₀.₅Sn₀.₅O₃ on SrHf₀.₅Sn₀.₅O₃(001)", "family": "junctions of perovskite oxides", "design": {"substrate": "SrHf0.5Sn0.5O3", "face": "001", "first": "KNbO3", "second": "SrHf0.5Sn0.5O3"}, "junction": "KNbO₃/SrHf₀.₅Sn₀.₅O₃ on SrHf₀.₅Sn₀.₅O₃(001)", "structure": "perovskite", "substrate": "SrHf₀.₅Sn₀.₅O₃", "face": "(001)", "method": {"program": "dft", "version": "0.2.0 for most permittivities and relaxations of superlattices", "settings": "PAW at 520 eV. Each layer is relaxed in r²SCAN as a strained bulk crystal. Its band edges are those of a dielectric-dependent hybrid, which is PBE0 with its share of exact exchange set once to the inverse of the layer's electronic permittivity in r²SCAN. r²SCAN adds the shifts from a finer k-mesh and from spin–orbit coupling. The potentials at the atoms of an r²SCAN superlattice line up the two layers, whose middles are held while the interfaces relax, and the barriers are the mean of its two interfaces'."}, "check_against_measurements": {"summary": "The barrier for holes was compared with five measured junctions (Schafranek et al., 2011; Treske et al., 2015; Baniecki et al., 2017; Kim et al., 2019; Hoffmann et al., 2026), which are too few for a verdict. Two of the five are photoemission values that their authors think 0.3 and 0.4 eV too small, and two more junctions were left out since laboratories disagree. Its mean error was 0.58 eV in a value, more than the measured values' mean size of 0.34 eV, and 0.43 eV in a change between two junctions, which beats predicting no change (0.73 eV) only through one of the five. Two barriers calculated as 1.1 eV were measured as 0.16 and 0.30 eV, and one calculated as −0.54 eV as 0.15 eV. HSE06, which hadn't been chosen beforehand, did better on the same five, with 0.37 eV in a value and 0.16 eV in a change. The barrier for electrons did worse than predicting no change, with a mean error of 1.2 eV on six junctions, whose values were derived from valence offsets and gaps, or from tunnelling fits that their authors call underestimates (Kim et al., 2017 and 2019; Cho et al., 2021). Alloys and the gaps are unchecked.", "properties": {"barrier for holes": {"bar": "missed, with too few cases, an error in a change of 0.43 eV, against a bar of 0.35 and 0.73 for predicting no change, and an error in a value of 0.58 eV, against a bar of 0.17", "least_change_taken_as_resolved": "0.75 eV"}}, "failed": {"barrier for electrons": "an error in a change of 0.83 eV, against a bar of 0.13 and 0.27 for predicting no change"}}, "warnings": "An alloy is one small ordered cell, the interfaces are undoped, and the atoms don't vibrate. Whether a layer could be grown, or would relax its strain, separate or take another structure, is untested. Each bulk layer keeps a centre of inversion, so a ferroelectric is calculated unpolarised. The superlattice's free planes can polarise. In five junctions with a titanate, barring their moves in the plane changed the r²SCAN line-up by up to 0.05 eV. Relaxed in the DFT code's r²SCAN, eleven alloys' lattice constants lay from 0.1% below to 0.8% above the interpolated ones, so an alloy's strains can be out by that much. Two B cations in equal amounts are in rock-salt order, whose gap may be far from a random alloy's. The layers share an AO plane at one interface and a BO₂ plane at the other, and the barriers are the mean of the two. Those planes leave no charge even where the cations' valences differ, so any electron gas is left out.", "definitions": "The barrier for electrons is the second layer's conduction edge less the first's, and that for holes is the first's valence edge less the second's. Of the four methods, the last is the result, and the only one that the check against measurements speaks of. The substrate only sets the lattice in the plane. Strain is positive under tension, against a lattice that in an alloy is interpolated linearly between calculated ones.", "barriers_from_the_first_layer_into_the_second_eV": {"r²SCAN": {"electrons": 2.87, "holes": 0.294}, "HSE06": {"electrons": 2.889, "holes": 0.374}, "dielectric-dependent hybrid": {"electrons": 3.091, "holes": 0.866}, "that hybrid with spin–orbit coupling": {"electrons": 3.128, "holes": 0.868}}, "calculated_alignment": "straddling (type I)", "layers": [{"material": "KNbO₃", "is_an_ordered_model_of_an_alloy": false, "strains_along_the_cell_vectors_in_the_plane_percent": [1.75, 1.75], "principal_strains_in_the_plane_percent": [1.75, 1.75], "strain_along_the_growth_percent": -0.63, "mean_bonds_A": {"Nb–O": 2.017}, "mean_B_O_B_angles_degrees": {"in the plane": 180.0, "across the plane": 180.0}, "electronic_permittivity_r2scan": 5.83, "share_of_exact_exchange": 0.171, "orbitals_of_the_edges_r2scan": {"valence": {"O 2p": 1.0}, "conduction": {"Nb 4d": 1.0}}, "gap_eV": {"r²SCAN": 1.837, "HSE06": 2.706, "dielectric-dependent hybrid": 2.793, "that hybrid with spin–orbit coupling": 2.757}, "structure_before_relaxing_A": {"symbols": ["O", "O", "O", "O", "O", "O", "O", "O", "O", "O", "O", "O", "Nb", "Nb", "Nb", "Nb", "K", "K", "K", "K"], "cell": [[5.751, 0.0, 0.0], [0.0, 5.751, 0.0], [0.0, 0.0, 7.909167]], "positions": [[1.293975, 1.581525, -0.197757], [4.169475, 1.293975, 0.197757], [1.581525, 4.457025, -0.197757], [4.457025, 4.169475, 0.197757], [0.287509, 0.0, 1.977292], [2.587991, 2.8755, 1.977292], [1.293975, 1.581525, 4.152341], [4.169475, 1.293975, 3.756826], [1.581525, 4.457025, 4.152341], [4.457025, 4.169475, 3.756826], [-0.287509, 0.0, 5.931875], [3.163009, 2.8755, 5.931875], [0.0, 0.0, 0.0], [2.8755, 2.8755, 0.0], [0.0, 0.0, 3.954584], [2.8755, 2.8755, 3.954584], [2.8755, 0.0, 1.977292], [0.0, 2.8755, 1.977292], [2.8755, 0.0, 5.931875], [0.0, 2.8755, 5.931875]]}, "structure_after_relaxing_A": {"symbols": ["O", "O", "O", "O", "O", "O", "O", "O", "O", "O", "O", "O", "Nb", "Nb", "Nb", "Nb", "K", "K", "K", "K"], "cell": [[5.751, 0.0, 0.0], [0.0, 5.751, 0.0], [0.0, 0.0, 7.941356]], "positions": [[1.437727, 1.437742, 7.941082], [4.313227, 1.437758, 0.000274], [1.437773, 4.313242, 7.941082], [4.313273, 4.313258, 0.000274], [0.000406, -6e-06, 1.985339], [2.875094, 2.875494, 1.985339], [1.437727, 1.437742, 3.970952], [4.313227, 1.437758, 3.970404], [1.437773, 4.313242, 3.970952], [4.313273, 4.313258, 3.970404], [5.750594, 6e-06, 5.956017], [2.875906, 2.875506, 5.956017], [0.0, 0.0, 0.0], [2.8755, 2.8755, 0.0], [0.0, 0.0, 3.970678], [2.8755, 2.8755, 3.970678], [2.875482, 2e-06, 1.985339], [1.8e-05, 2.875502, 1.985339], [2.875518, -2e-06, 5.956017], [-1.8e-05, 2.875498, 5.956017]]}}, {"material": "SrHf₀.₅Sn₀.₅O₃", "is_an_ordered_model_of_an_alloy": true, "strains_along_the_cell_vectors_in_the_plane_percent": [0.0, 0.0], "principal_strains_in_the_plane_percent": [0.0, 0.0], "strain_along_the_growth_percent": -0.08, "mean_bonds_A": {"Hf–O": 2.074, "Sn–O": 2.061}, "mean_B_O_B_angles_degrees": {"in the plane": 159.3, "across the plane": 158.7}, "electronic_permittivity_r2scan": 3.94, "share_of_exact_exchange": 0.254, "orbitals_of_the_edges_r2scan": {"valence": {"O 2p": 0.988}, "conduction": {"O 2s": 0.289, "O 2p": 0.117, "Hf 5s": 0.006, "Hf 6s": 0.102, "Sn 5s": 0.212, "Sr 4s": 0.015, "Sr 5s": 0.26}}, "gap_eV": {"r²SCAN": 5.001, "HSE06": 5.968, "dielectric-dependent hybrid": 6.749, "that hybrid with spin–orbit coupling": 6.754}, "structure_before_relaxing_A": {"symbols": ["O", "O", "O", "O", "O", "O", "O", "O", "O", "O", "O", "O", "Hf", "Sn", "Sn", "Hf", "Sr", "Sr", "Sr", "Sr"], "cell": [[5.751, 0.0, 0.0], [0.0, 5.751, 0.0], [0.0, 0.0, 8.134]], "positions": [[1.293975, 1.581525, -0.203329], [4.169475, 1.293975, 0.203329], [1.581525, 4.457025, -0.203329], [4.457025, 4.169475, 0.203329], [0.28758, 0.0, 2.0335], [2.58792, 2.8755, 2.0335], [1.293975, 1.581525, 4.270329], [4.169475, 1.293975, 3.863671], [1.581525, 4.457025, 4.270329], [4.457025, 4.169475, 3.863671], [-0.28758, 0.0, 6.1005], [3.16308, 2.8755, 6.1005], [0.0, 0.0, 0.0], [2.8755, 2.8755, 0.0], [0.0, 0.0, 4.067], [2.8755, 2.8755, 4.067], [2.8755, 0.0, 2.0335], [0.0, 2.8755, 2.0335], [2.8755, 0.0, 6.1005], [0.0, 2.8755, 6.1005]]}, "structure_after_relaxing_A": {"symbols": ["O", "O", "O", "O", "O", "O", "O", "O", "O", "O", "O", "O", "Hf", "Sn", "Sn", "Hf", "Sr", "Sr", "Sr", "Sr"], "cell": [[5.751, 0.0, 0.0], [0.0, 5.751, 0.0], [-0.004264, 0.0, 8.127539]], "positions": [[1.264614, 1.615615, 7.84708], [4.133079, 1.267114, 0.276354], [1.613657, 4.483886, 7.851184], [4.482122, 4.135385, 0.280459], [0.374492, 0.071782, 2.038227], [2.498876, 2.947282, 2.025542], [1.255447, 1.608386, 4.340124], [4.142246, 1.259885, 3.783311], [1.60449, 4.491115, 4.344228], [4.491289, 4.142614, 3.787415], [5.372244, -0.071782, 6.089312], [3.24786, 2.803718, 6.101996], [0.0, 0.0, 0.0], [2.8755, 2.8755, -0.0], [-0.002132, 0.0, 4.063769], [2.873368, 2.8755, 4.063769], [2.903132, -0.136508, 2.028636], [-0.029764, 2.738992, 2.035133], [2.843604, 0.136508, 6.098902], [0.0255, 3.012008, 6.092406]]}}], "superlattice": {"thicknesses_A": {"KNbO₃": 21.8, "SrHf₀.₅Sn₀.₅O₃": 26.4}, "atoms_held": [1, 3, 6, 8, 11, 14, 17, 20, 23, 26, 29, 31, 34, 36, 39, 42, 45, 48, 51, 53, 56, 59, 63, 66, 70, 73, 76, 79, 82, 85, 89, 92, 95, 98, 102, 105, 108, 111, 115, 118], "structure_before_relaxing_A": {"symbols": ["O", "O", "O", "O", "O", "O", "O", "O", "O", "O", "O", "O", "O", "O", "O", "O", "O", "O", "O", "O", "O", "O", "O", "O", "O", "O", "O", "O", "O", "O", "O", "O", "O", "Nb", "Nb", "Nb", "Nb", "Nb", "Nb", "Nb", "Nb", "Nb", "Nb", "Nb", "K", "K", "K", "K", "K", "K", "K", "K", "K", "K", "K", "O", "O", "O", "O", "O", "O", "O", "O", "O", "O", "O", "O", "O", "O", "O", "O", "O", "O", "O", "O", "O", "O", "O", "O", "O", "O", "O", "O", "O", "O", "O", "O", "O", "O", "O", "O", "O", "O", "O", "Hf", "Hf", "Hf", "Sn", "Sn", "Sn", "Sn", "Sn", "Sn", "Sn", "Hf", "Hf", "Hf", "Sr", "Sr", "Sr", "Sr", "Sr", "Sr", "Sr", "Sr", "Sr", "Sr", "Sr", "Sr", "Sr"], "cell": [[5.751, 0.0, 0.0], [0.0, 5.751, 0.0], [-0.013858, 0.0, 48.253231]], "positions": [[1.423869, 1.437742, 48.252957], [1.437727, 1.437742, 7.941082], [1.437727, 1.437742, 15.882438], [4.313227, 1.437758, 7.94163], [4.313227, 1.437758, 15.882986], [1.423915, 4.313242, 48.252957], [1.437773, 4.313242, 7.941082], [1.437773, 4.313242, 15.882438], [4.313273, 4.313258, 7.94163], [4.313273, 4.313258, 15.882986], [0.000406, 5.750994, 1.985339], [0.000406, 5.750994, 9.926695], [0.000406, 5.750994, 17.868051], [2.875094, 2.875494, 1.985339], [2.875094, 2.875494, 9.926695], [2.875094, 2.875494, 17.868051], [1.437727, 1.437742, 3.970952], [1.437727, 1.437742, 11.912308], [1.437727, 1.437742, 19.853664], [4.313227, 1.437758, 3.970404], [4.313227, 1.437758, 11.91176], [4.313227, 1.437758, 19.853116], [1.437773, 4.313242, 3.970952], [1.437773, 4.313242, 11.912308], [1.437773, 4.313242, 19.853664], [4.313273, 4.313258, 3.970404], [4.313273, 4.313258, 11.91176], [4.313273, 4.313258, 19.853116], [-0.000406, 6e-06, 5.956017], [-0.000406, 6e-06, 13.897373], [2.875906, 2.875506, 5.956017], [2.875906, 2.875506, 13.897373], [2.875906, 2.875506, 21.838729], [0.0, 0.0, 0.0], [0.0, 0.0, 7.941356], [0.0, 0.0, 15.882712], [2.8755, 2.8755, 7.941356], [2.8755, 2.8755, 15.882712], [0.0, 0.0, 3.970678], [0.0, 0.0, 11.912034], [0.0, 0.0, 19.85339], [2.8755, 2.8755, 3.970678], [2.8755, 2.8755, 11.912034], [2.8755, 2.8755, 19.85339], [2.875482, 2e-06, 1.985339], [2.875482, 2e-06, 9.926695], [2.875482, 2e-06, 17.868051], [1.8e-05, 2.875502, 1.985339], [1.8e-05, 2.875502, 9.926695], [1.8e-05, 2.875502, 17.868051], [2.875518, 5.750998, 5.956017], [2.875518, 5.750998, 13.897373], [-1.8e-05, 2.875498, 5.956017], [-1.8e-05, 2.875498, 13.897373], [-1.8e-05, 2.875498, 21.838729], [1.267812, 1.615615, 23.590155], [1.263548, 1.615615, 31.717694], [1.259284, 1.615615, 39.845233], [4.132013, 1.267114, 24.146968], [4.127749, 1.267114, 32.274507], [4.123485, 1.267114, 40.402046], [4.133079, 1.267114, 0.276354], [1.616855, 4.483886, 23.594259], [1.612591, 4.483886, 31.721798], [1.608327, 4.483886, 39.849337], [4.481056, 4.135385, 24.151073], [4.476792, 4.135385, 32.278612], [4.472528, 4.135385, 40.406151], [4.482122, 4.135385, 0.280459], [0.373426, 0.071782, 25.908841], [0.369162, 0.071782, 34.03638], [0.364898, 0.071782, 42.163919], [2.49781, 2.947282, 25.896156], [2.493546, 2.947282, 34.023695], [2.489282, 2.947282, 42.151234], [1.254381, 1.608386, 28.210738], [1.250117, 1.608386, 36.338277], [1.245853, 1.608386, 44.465816], [4.14118, 1.259885, 27.653925], [4.136916, 1.259885, 35.781464], [4.132652, 1.259885, 43.909003], [1.603424, 4.491115, 28.214842], [1.59916, 4.491115, 36.342381], [1.594896, 4.491115, 44.46992], [4.490223, 4.142614, 27.658029], [4.485959, 4.142614, 35.785568], [4.481695, 4.142614, 43.913107], [5.375442, 5.679218, 21.832387], [5.371178, 5.679218, 29.959926], [5.366914, 5.679218, 38.087465], [5.36265, 5.679218, 46.215004], [3.246794, 2.803718, 29.97261], [3.24253, 2.803718, 38.100149], [3.238266, 2.803718, 46.227688], [-0.001066, 0.0, 23.870614], [-0.00533, 0.0, 31.998153], [-0.009594, 0.0, 40.125692], [2.874434, 2.8755, 23.870614], [2.87017, 2.8755, 31.998153], [2.865906, 2.8755, 40.125692], [2.8755, 2.8755, 0.0], [-0.003198, 0.0, 27.934383], [-0.007462, 0.0, 36.061922], [-0.011726, 0.0, 44.189461], [2.872302, 2.8755, 27.934383], [2.868038, 2.8755, 36.061922], [2.863774, 2.8755, 44.189461], [2.902066, 5.614492, 25.89925], [2.897802, 5.614492, 34.026789], [2.893538, 5.614492, 42.154328], [5.72017, 2.738992, 25.905747], [5.715906, 2.738992, 34.033286], [5.711642, 2.738992, 42.160825], [2.846802, 0.136508, 21.841977], [2.842538, 0.136508, 29.969516], [2.838274, 0.136508, 38.097055], [2.83401, 0.136508, 46.224594], [0.024434, 3.012008, 29.96302], [0.02017, 3.012008, 38.090559], [0.015906, 3.012008, 46.218098]]}, "structure_after_relaxing_A": {"symbols": ["O", "O", "O", "O", "O", "O", "O", "O", "O", "O", "O", "O", "O", "O", "O", "O", "O", "O", "O", "O", "O", "O", "O", "O", "O", "O", "O", "O", "O", "O", "O", "O", "O", "Nb", "Nb", "Nb", "Nb", "Nb", "Nb", "Nb", "Nb", "Nb", "Nb", "Nb", "K", "K", "K", "K", "K", "K", "K", "K", "K", "K", "K", "O", "O", "O", "O", "O", "O", "O", "O", "O", "O", "O", "O", "O", "O", "O", "O", "O", "O", "O", "O", "O", "O", "O", "O", "O", "O", "O", "O", "O", "O", "O", "O", "O", "O", "O", "O", "O", "O", "O", "Hf", "Hf", "Hf", "Sn", "Sn", "Sn", "Sn", "Sn", "Sn", "Sn", "Hf", "Hf", "Hf", "Sr", "Sr", "Sr", "Sr", "Sr", "Sr", "Sr", "Sr", "Sr", "Sr", "Sr", "Sr", "Sr"], "cell": [[5.751, 0.0, 0.0], [0.0, 5.751, 0.0], [-0.013858, 0.0, 48.253231]], "positions": [[1.404564, 1.401315, 48.035146], [1.437727, 1.437742, 7.941082], [1.400091, 1.416886, 15.874537], [4.313227, 1.437758, 7.94163], [4.277523, 1.4607, 15.89567], [1.39237, 4.342886, 48.02975], [1.437773, 4.313242, 7.941082], [1.403202, 4.337634, 15.872292], [4.313273, 4.313258, 7.94163], [4.27987, 4.289249, 15.893696], [0.077599, 5.7303, 1.967258], [0.000406, 5.750994, 9.926695], [-0.009533, 5.74689, 17.869118], [2.804984, 2.847145, 2.029212], [2.875094, 2.875494, 9.926695], [2.79161, 2.878956, 17.858076], [1.412017, 1.404304, 4.001898], [1.437727, 1.437742, 11.912308], [1.431636, 1.398537, 19.934414], [4.343281, 1.397957, 3.953499], [4.313227, 1.437758, 11.91176], [4.270622, 1.440514, 19.784792], [1.455443, 4.290892, 4.005265], [1.437773, 4.313242, 11.912308], [1.440206, 4.364712, 19.938526], [4.294414, 4.285044, 3.956924], [4.313273, 4.313258, 11.91176], [4.269676, 4.313629, 19.802608], [-0.011016, -0.019526, 5.959889], [-0.000406, 6e-06, 13.897373], [2.885709, 2.853556, 5.962557], [2.875906, 2.875506, 13.897373], [2.996675, 2.83829, 21.779102], [-0.031917, 0.018033, 0.005941], [0.0, 0.0, 7.941356], [0.176385, -6e-05, 15.881228], [2.8755, 2.8755, 7.941356], [3.04762, 2.876001, 15.885686], [0.00649, 0.174513, 3.985119], [0.0, 0.0, 11.912034], [0.153368, 0.006253, 19.857205], [2.868623, 3.059026, 3.961277], [2.8755, 2.8755, 11.912034], [3.053283, 2.882868, 19.846826], [2.871726, 0.057782, 1.984718], [2.875482, 2e-06, 9.926695], [2.957878, 0.002636, 17.841174], [-0.00325, 2.933343, 1.988072], [1.8e-05, 2.875502, 9.926695], [0.091669, 2.876613, 17.864016], [2.878995, 5.796758, 5.978027], [2.875518, 5.750998, 13.897373], [-0.003335, 2.920969, 5.977928], [-1.8e-05, 2.875498, 13.897373], [0.05642, 2.898032, 21.871587], [1.372739, 1.518468, 23.721159], [1.263548, 1.615615, 31.717694], [1.254875, 1.618579, 39.857071], [4.185111, 1.298447, 24.047614], [4.127749, 1.267114, 32.274507], [4.11699, 1.258882, 40.400878], [4.371425, 1.429189, 0.012363], [1.6435, 4.48258, 23.658712], [1.612591, 4.483886, 31.721798], [1.612847, 4.486405, 39.860661], [4.433718, 4.188046, 24.083852], [4.476792, 4.135385, 32.278612], [4.478773, 4.127187, 40.404822], [4.332958, 4.364767, 0.008448], [0.325515, 0.034536, 25.910014], [0.369162, 0.071782, 34.03638], [0.338144, 0.064347, 42.166392], [2.540485, 2.947316, 25.901962], [2.493546, 2.947282, 34.023695], [2.516737, 2.941535, 42.155724], [1.244763, 1.615871, 28.185097], [1.250117, 1.608386, 36.338277], [1.197759, 1.648954, 44.4234], [4.130837, 1.246931, 27.656545], [4.136916, 1.259885, 35.781464], [4.102827, 1.218821, 43.981272], [1.613006, 4.500555, 28.207256], [1.59916, 4.491115, 36.342381], [1.641818, 4.532644, 44.429], [4.510933, 4.122836, 27.677441], [4.485959, 4.142614, 35.785568], [4.516326, 4.106871, 43.990948], [5.525168, 5.749563, 21.761898], [5.37463, 5.683658, 29.962577], [5.366914, 5.679218, 38.087465], [5.493554, 5.719906, 46.243299], [3.24293, 2.798361, 29.974883], [3.24253, 2.803718, 38.100149], [3.120027, 2.834459, 46.238207], [0.045705, -0.018222, 23.880762], [-0.00533, 0.0, 31.998153], [-0.013658, -0.00153, 40.124319], [2.875187, 2.870595, 23.874894], [2.87017, 2.8755, 31.998153], [2.869018, 2.873563, 40.12501], [2.873136, 2.890027, 0.004255], [-0.007883, -0.001374, 27.938452], [-0.007462, 0.0, 36.061922], [0.002572, -0.009082, 44.192641], [2.879414, 2.880826, 27.93411], [2.868038, 2.8755, 36.061922], [2.846901, 2.86192, 44.196893], [2.895372, 5.647712, 25.862212], [2.897802, 5.614492, 34.026789], [2.888081, 5.609318, 42.16626], [5.732311, 2.754603, 25.880759], [5.715906, 2.738992, 34.033286], [5.716769, 2.737976, 42.173107], [2.947839, 0.056725, 21.896662], [2.842435, 0.139568, 29.964719], [2.838274, 0.136508, 38.097055], [2.867513, 0.047379, 46.274891], [0.025133, 3.010889, 29.955368], [0.02017, 3.012008, 38.090559], [-0.028262, 2.936985, 46.272608]]}}, "run_times": ["r²SCAN relaxation of a strained layer in the DFT code, 4 runs (20 atoms): 20 to 40 s each on 16 vCPUs (AMD EPYC).", "r²SCAN bands and permittivity of a strained layer in the DFT code, 2 runs (20 atoms): 70 to 80 s each on 16 vCPUs (AMD EPYC).", "r²SCAN, HSE06, dielectric-dependent hybrid and spin–orbit levels of a strained layer in the DFT code, 2 runs (20 atoms): 71 to 163 s each on 16 vCPUs (AMD EPYC).", "r²SCAN relaxation of the superlattice (120 atoms): 252 s on 16 vCPUs (AMD EPYC)."]}